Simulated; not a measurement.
{"title": "The resistivity that dilute Mg adds to Ta", "method": "Plane-wave PAW DFT in our DFT code, at 570 eV with a Fermi–Dirac smearing of 0.1 eV. In a small cell of 64 sites, r²SCAN relaxed each defect from one or more shaken starts with no symmetry, and the lowest end was searched for lower electronic and magnetic states in each functional but LAK, which is run without spin, and only where r²SCAN finds no moment. A moment that gains under 0.01 eV is dropped. That form, and up to two within 0.2 eV of it, were then relaxed with their symmetry held in a large cell of 216 sites at the crystal's own lattice, which chose between them. The resistivity is that of a lone defect in the infinite metal, to all orders in the large cell's self-consistent potential (on 4×4×4 k-points), and is averaged over its equivalent sites and orientations. One at.% is one defect for each 100 of the crystal's atoms. PBEsol, RPBE and LAK take the same structure, scaled to their own volume of the crystal. It's the cold, dilute limit, with no phonons, clusters or Kondo effect, and with no spin–orbit coupling unless that is named.", "our tests": "In our r²SCAN tests on about ten symmetric defects in six good metals, a denser mesh or a smearing of 0.04 eV changed the resistivity by at most 2%, and a cell of half the size by at most 4% (or 5% for one very weak scatterer). On 28 impurities' places, about twice as many fresh starts of the same kinds found nothing lower by more than about 0.01 eV, but other kinds of start often did. The functionals' spread is no bound on the error. Where H, B, C, N, O, F, P, S, Cl or Ar stands for a host atom, it was also searched from farther off that site. That found a lower form or pair at about one site in five, as their records say. Other guests had that search only in a few roomy hosts. About 600 of the searched sites also had a wider search in VASP, which led to a still lower form or pair at about 4% of them, so some of the rest probably have one too.", "lab check": "This method passed its lab check on elemental metals. The main method differed from the measured residual resistivities of 67 solutes and vacancies, in 12 elemental metals, by 30% on average, where our limit for passing is 35%. The 6 vacancies were off by a factor of 1.6 on average (5 too high), and the 12 solutes in cobalt by a factor of 1.6 on average (11 too low). The worst was a magnetic solute, too low by a factor of 4.9 in r²SCAN, but within a quarter in three other functionals. The main method differed from 6 less certain values, among them Ru's only two, by a factor of 2.3 on average. We found no measurement for Rh, Ir or a compound.", "host": {"formula": "Ta", "structure": "bcc", "space group": "Im-3m (229)", "a, b and c in r²SCAN, Å": [3.305, 3.305, 3.305]}, "defects": [{"defect": "Mg on the Ta site", "the added resistivity in the dilute limit, in µΩ·cm per at.%, as a mean over directions": {"r²SCAN": 5.33, "PBEsol": 4.99, "RPBE": 5.34, "LAK": 6.25}, "the methods' range, as % of their mean": 23, "that resistivity from the small cell, in r²SCAN": {"relaxed": 5.12, "with the host's atoms left on their sites": 4.63, "relaxed, with spin–orbit coupling": 5.18}, "the relaxed defect, in r²SCAN": {"nearest atoms' distances from it, Å (and those of their sites in the perfect crystal)": ["8 Ta at 2.93 (2.86)", "6 Ta at 3.31 (3.31)"], "largest move of a host atom, Å": 0.06, "swelling of the crystal at a fixed number of sites, Å³, from the stress": 1.4, "Bader charge, e": 1.53}, "search": {"starts": 1}}], "series": ["The resistivity of Mg in place of an atom in conductors for wiring", "The resistivity of foreign atoms on the Ta site of Ta"], "structures, in r²SCAN": {"crystal": {"primitive vectors, Å": [[-1.6527, 1.6527, 1.6527], [1.6527, -1.6527, 1.6527], [1.6527, 1.6527, -1.6527]], "atoms, Å": ["Ta 0 0 0"], "supercell, in primitive vectors": [[6, 0, 0], [0, 6, 0], [0, 0, 6]]}, "Mg on the Ta site": {"place in the crystal, Å": [0.0, 0.0, 0.0], "nearest atoms, from there": ["Mg 0 0 0", "Ta 1.689 1.689 -1.689", "Ta -1.689 -1.689 1.689", "Ta 1.689 -1.689 1.689", "Ta -1.689 1.689 -1.689", "Ta -1.689 1.689 1.689", "Ta 1.689 1.689 1.689", "Ta 1.689 -1.689 -1.689", "Ta -1.689 -1.689 -1.689", "Ta 3.313 0 0", "Ta -3.313 0 0", "Ta 0 3.313 0", "Ta 0 0 3.313", "Ta 0 -3.313 0", "Ta 0 0 -3.313", "Ta 0 -3.305 3.305", "Ta 0 3.305 -3.305", "Ta -3.305 0 3.305", "Ta 3.305 3.305 0", "Ta 3.305 0 3.305", "Ta -3.305 3.305 0", "Ta 0 3.305 3.305", "Ta 0 -3.305 -3.305", "Ta 3.305 0 -3.305", "Ta 3.305 -3.305 0", "Ta -3.305 0 -3.305", "Ta -3.305 -3.305 0"]}}, "run_times": ["r²SCAN relaxation of the perfect crystal in our DFT code (1 atoms): 8 s on 8 vCPUs (AMD EPYC).", "r²SCAN relaxations from several starts, without symmetry, in our DFT code (64 atoms): 1,099 s on 16 vCPUs (AMD EPYC).", "r²SCAN search for lower electronic states in our DFT code (64 atoms): 1,864 s on 16 vCPUs (Intel Xeon 6975P-C).", "PBEsol stresses of the perfect crystal, for its volume, in our DFT code (1 atoms): 8 s on 8 vCPUs (AMD EPYC).", "PBEsol search for lower electronic states in our DFT code (64 atoms): 647 s on 16 vCPUs (Intel Xeon 6975P-C).", "RPBE stresses of the perfect crystal, for its volume, in our DFT code (1 atoms): 8 s on 8 vCPUs (AMD EPYC).", "RPBE search for lower electronic states in our DFT code (64 atoms): 507 s on 16 vCPUs (Intel Xeon 6975P-C).", "r²SCAN relaxation in our DFT code (216 atoms): 426 s on 16 vCPUs (Intel Xeon 6975P-C).", "r²SCAN residual resistivity in our DFT code, in which at least one calculation stopped for want of memory: 910 s on 16 vCPUs (AMD EPYC 9755).", "r²SCAN residual resistivity in our DFT code (216 atoms): 34 s on one H100.", "PBEsol residual resistivity in our DFT code, in which at least one calculation stopped for want of memory: 543 s on 16 vCPUs (Intel Xeon 6975P-C).", "PBEsol residual resistivity in our DFT code (216 atoms): 27 s on one H100.", "RPBE residual resistivity in our DFT code, in which at least one calculation stopped for want of memory: 788 s on 16 vCPUs (AMD EPYC 9755).", "RPBE residual resistivity in our DFT code (216 atoms): 28 s on one H100.", "LAK stresses of the perfect crystal, for its volume, in our DFT code (1 atoms): 8 s on 8 vCPUs (AMD EPYC).", "LAK residual resistivity in our DFT code, in which at least one calculation stopped for want of memory: 430 s on 16 vCPUs (AMD EPYC 9755).", "LAK residual resistivity in our DFT code (216 atoms): 57 s on one H100.", "r²SCAN residual resistivity in our DFT code, 2 runs (64 atoms): 140 to 224 s each on 16 vCPUs (AMD EPYC 9755, Intel Xeon 6975P-C).", "r²SCAN+SOC residual resistivity in our DFT code, in which at least one calculation stopped for want of memory: 815 s on 16 vCPUs (Intel Xeon 6975P-C).", "r²SCAN+SOC residual resistivity in our DFT code (64 atoms): 31 s on one H100.", "r²SCAN single point on the perfect supercell in our DFT code, 2 runs (64 to 216 atoms): 75 to 311 s each on 16 vCPUs (Intel Xeon, Intel Xeon 6975P-C).", "PBEsol single point on the perfect supercell in our DFT code (216 atoms): 241 s on 16 vCPUs (Intel Xeon 6975P-C).", "RPBE single point on the perfect supercell in our DFT code (216 atoms): 141 s on 16 vCPUs (AMD EPYC).", "r²SCAN stresses of the perfect crystal, for its volume, in our DFT code (1 atoms): 9 s on 8 vCPUs (AMD EPYC)."]}